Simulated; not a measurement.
{"formula": "RbTlVI6", "space_group": "P312", "property": "Bader charges", "method": {"name": "r²SCAN+U+rVV10 (U = 1 eV on V), with Bader's analysis of the density", "program": "our DFT code", "known_error": "In our tests on over 100 crystals, our DFT code's and VASP's mean charges of an element differed by 0.01 e in the median, and by about 0.3 e at most, in perchlorates, where our DFT code's match a calculation with all the electrons."}, "notes": ["A Bader charge is not an oxidation state: in a salt it's usually smaller, and in an alloy it also counts how the atoms share the space.", "Our own script averages the atoms' charges, and gives any maximum of the density on a bond between two like atoms of a non-metal or metalloid to those atoms.", "The values leave out spin–orbit coupling.", "The remaining notes are on the crystal's structure and ground state.", "In our tests on five chlorides and bromides, the gap in r²SCAN with a U was up to 1.5 eV too narrow.", "r²SCAN+U+rVV10 can choose the wrong magnetic order, or give one to a crystal that really has none."], "caution": "The crystal's structure or ground state is in some doubt; see the notes after the results.", "values": {"mean_charges_e": {"Rb": 0.83, "Tl": 0.83, "V": 1.28, "I": -0.49}, "mean_basin_volumes_Å3": {"Rb": 30.2, "Tl": 22.8, "V": 13.0, "I": 50.9}}, "structure": {"cell": {"a": 7.541, "c": 7.876}, "sites": [["Rb", "1a", 0, 0, 0], ["Tl", "1d", "1/3", "2/3", 0.5], ["V", "1f", "2/3", "1/3", 0.5], ["I", "6l", 0.3751, 0.0187, 0.7127]], "relaxed_in": "r²SCAN+U+rVV10 (U = 1 eV on V)", "starting_structure": "a calculated one from the Alexandria database"}, "ground_state": {"method": "r²SCAN+U+rVV10", "program": "our DFT code", "energy_above_hull_meV_per_atom": 74, "magnetic_order": "antiferromagnetic"}, "notes_on_the_results": {"notes": ["The basins leave out 4% of the cell, where the density is under 0.001 electrons per bohr³.", "The remaining notes are on the crystal's structure and ground state.", "A non-collinear magnetic order, of which none was calculated, is likely to be lower.", "The ground state's band edges weren't searched for again with spin–orbit coupling, so its gap with that may be too wide."]}, "run_times": {"this_property": ["Our DFT code, r²SCAN+U+rVV10 single point with Bader charges (18 atoms, 90 k-points, spin-polarised): 2.2 min on 16 vCPUs (Intel Xeon)."]}}